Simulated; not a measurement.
{"formula": "Ba2MnSi2O7", "space_group": "P-42_1m", "property": "band gap and magnetic moments under pressure", "method": {"name": "r²SCAN+U (U = 1.7 eV on Mn), from cells of slightly less and more volume with the shape and atoms relaxed, at 0 K", "program": "dft", "known_error": "In our tests of r²SCAN on nine mostly stiff crystals without moments, the gap's dE/d ln V was on average 1.0 eV from the measured one and its dE/dP 7 meV per GPa, though a soft crystal's error per GPa can be many times that, and those tests say nothing of a magnet's slopes."}, "notes": ["The remaining notes are on the crystal's structure and ground state.", "In our tests on oxides of divalent Mn or Ni, the gap in r²SCAN with a U was mostly too narrow, by up to 1.8 eV.", "r²SCAN+U can choose the wrong magnetic order, or give one to a crystal that really has none."], "structure": {"cell": {"a": 8.354, "c": 5.385}, "sites": [["Ba", "4e", 0.1655, 0.6655, 0.4902], ["Mn", "2a", 0, 0, 0], ["Si", "4e", 0.3652, 0.8652, 0.047], ["O", "2c", 0, 0.5, 0.86], ["O", "4e", 0.3603, 0.8603, 0.7492], ["O", "8f", 0.0768, 0.2006, 0.8158]], "relaxed_in": "r²SCAN+U (U = 1.7 eV on Mn)", "starting_structure": "a calculated one from the Open Quantum Materials Database"}, "values": {"gap_slope_with_pressure_meV_per_GPa": 18.1, "gap_slope_with_log_volume_eV": -1.59, "least_direct_gap_slope_with_log_volume_eV": -1.44, "log_moment_slope_with_log_volume": 0.02, "hydrostatic_bulk_modulus_GPa": 87.6}, "ground_state": {"method": "r²SCAN+U", "program": "dft", "energy_above_hull_meV_per_atom": 0, "band_gap_eV": 3.45, "magnetic_order": "antiferromagnetic"}, "notes_on_the_results": {"notes": ["With 2% less and more volume (steps of 0.02 in ln V), and the shape and atoms relaxed, in the same magnetic order, the pressure changes by +1.83 and −1.68 GPa, which is a bulk modulus of 87.6 GPa. Each 1% of volume changes a by 0.29% and c by 0.41%.", "The r²SCAN+U gap changes by +32 meV when squeezed and by −32 meV when stretched, so dE/d ln V is −1.59 eV and dE/dP is 18.1 meV per GPa.", "The least direct gap changes by +29 meV when squeezed and by −29 meV when stretched, so its dE/d ln V is −1.44 eV and its dE/dP is 16.5 meV per GPa.", "The integral of the spin density's size, which is 0.42 μB per atom, changes by −0.03% when squeezed and by +0.03% when stretched, so d ln m/d ln V is 0.02."]}, "run_times": {"this_property": ["r²SCAN+U relaxation in a fixed cell, 5 runs (24 atoms, 175 k-points, spin-polarised): from 62 s (4 steps) to 1.7 min (5 steps) on 16 vCPUs (AMD EPYC), summing to 6.2 min.", "r²SCAN+U single point with band energies, 3 runs (24 atoms, 175 k-points, bands at 35 k-points, spin-polarised): 45 to 46 s each on 16 vCPUs (AMD EPYC), summing to 2.3 min.", "Together these used 2.3 vCPU-hours."]}}